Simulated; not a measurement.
{"formula": "Ca2Al2O5", "space_group": "Ima2", "property": "lattice thermal conductivity", "of": {"temperature_K": 600}, "method": {"name": "the phonons' Boltzmann equation with three-phonon, four-phonon and isotope scattering, and wave-like tunnelling between branches, on forces from r²SCAN", "program": "The DFT code, phono3py 4.13 and FourPhonon 1.3, with our own scripts for the force constants", "known_error": "In our test of r²SCAN near 300 K on 7 crystals with such strongly damped phonons, it was typically a factor of 1.4 from the measured value, and mostly too low."}, "notes": ["The conductivity is a mean over directions, for the perfect lattice as it is at 0 K, whether or not that survives to this temperature.", "The force constants were fitted to the forces in 78 randomly displaced supercells, with Born charges found by perturbation theory with r²SCAN.", "The strongest bonds set the cubic forces' share, which says little of a loosely held atom.", "The carriers' medians are weighted by the heat that each mode carries, and that of the free path needn't be the product of the other two. These medians follow whichever modes still carry the heat, so more scattering can raise them.", "Branches are counted from the lowest at each wavevector.", "The phonons' mesh has 378 wavevectors, and a listed mode's share of the heat is that of all its equivalent wavevectors together. The modes nearest Γ also stand for the longer waves that the mesh misses, so their shares, and those of the lowest frequencies, depend on the mesh. The four-phonon rates are sampled at random, so the lifetime and share of a mode that is scattered mostly that way can be far off.", "Tunnelling between branches is in the conductivity, and is left out of the shares of the heat and of the medians. Tunnelling isn't calculated again for any figure in grains, with one isotope or without four-phonon scattering.", "The grains' walls are taken to scatter every phonon.", "Wavevectors q are in the reciprocal axes of the conventional cell.", "The remaining notes are on the crystal's structure and ground state.", "The measured crystal that matches it was made under high pressure, and may be only metastable at normal pressure.", "The gap in r²SCAN is typically 20 to 30% too narrow, by our tests."], "caution": "Some of these results are doubtful; see the notes after them.", "structure": {"cell": {"a": 14.376, "b": 5.403, "c": 5.227}, "sites": [["Ca", "8c", 0.1073, 0.0245, 0], ["Al", "4a", 0, 0, 0.4937], ["Al", "4b", 0.25, 0.5745, 0.043], ["O", "4b", 0.25, 0.6364, 0.3795], ["O", "8c", 0.0103, 0.7477, 0.2448], ["O", "8c", 0.1412, 0.0561, 0.4794]], "relaxed_in": "r²SCAN", "starting_structure": "a measured one from the Crystallography Open Database"}, "values": {"conductivity_W_per_m_K": 3.3, "conductivity_by_axis_W_per_m_K": {"a": 3.0, "b": 3.3, "c": 3.5}, "isotopically_pure_conductivity_W_per_m_K": 3.3, "conductivity_in_100_nm_grains_W_per_m_K": 2.9, "lattice_thermal_diffusivity_mm2_per_s": 0.98, "isochoric_heat_capacity_MJ_per_m3_K": 3.35, "heat_carriers": {"median_free_path_nm": 9.3, "median_speed_km_per_s": 4.5, "median_lifetime_ps": 1.9, "percent_of_heat_capacity_that_carries_half_the_heat": 0.48}, "frequency_below_which_heat_is_carried_cm-1": {"50%": 92, "90%": 547}, "percent_of_heat_by_frequency_cm-1": {"0 to 100": 57, "100 to 200": 13, "200 to 300": 5, "300 to 400": 5, "400 to 500": 7, "500 to 600": 7, "600 to 700": 3, "over 700": 3}, "percent_of_heat_by_branch": {"1": 21, "2": 26, "3": 19, "4": 1, "5": 1, "6": 1, "7 to 54": 31}, "modes_that_carry_the_most_heat": [{"branch": 1, "at": "q = (1/3, 0, 0)", "equivalent_wavevectors": 2, "frequency_cm-1": 41, "speed_km_per_s": 5.1, "lifetime_ps": 18, "percent_of_heat": 4.5}, {"branch": 2, "at": "q = (1/3, 1/7, 1/9)", "equivalent_wavevectors": 8, "frequency_cm-1": 73, "speed_km_per_s": 5.1, "lifetime_ps": 4.8, "percent_of_heat": 3.8}, {"branch": 3, "at": "q = (0, 1/7, 0)", "equivalent_wavevectors": 2, "frequency_cm-1": 75, "speed_km_per_s": 8.0, "lifetime_ps": 5.1, "percent_of_heat": 3.6}, {"branch": 3, "at": "q = (0, 1/7, 1/9)", "equivalent_wavevectors": 4, "frequency_cm-1": 92, "speed_km_per_s": 7.7, "lifetime_ps": 3.2, "percent_of_heat": 3.2}, {"branch": 3, "at": "q = (0, 0, 1/9)", "equivalent_wavevectors": 2, "frequency_cm-1": 63, "speed_km_per_s": 8.5, "lifetime_ps": 5.2, "percent_of_heat": 3.1}, {"branch": 1, "at": "q = (0, 1/7, 1/9)", "equivalent_wavevectors": 4, "frequency_cm-1": 60, "speed_km_per_s": 5.0, "lifetime_ps": 7.0, "percent_of_heat": 3.0}, {"branch": 2, "at": "q = (0, 0, 1/9)", "equivalent_wavevectors": 2, "frequency_cm-1": 38, "speed_km_per_s": 5.2, "lifetime_ps": 14, "percent_of_heat": 3.0}, {"branch": 1, "at": "q = (0, 0, 1/9)", "equivalent_wavevectors": 2, "frequency_cm-1": 32, "speed_km_per_s": 4.5, "lifetime_ps": 17, "percent_of_heat": 2.8}], "heat_capacity_weighted_anharmonic_linewidth_percent_of_frequency": 7.3, "cubic_forces_at_classical_thermal_displacements_percent_of_harmonic": 20, "four_phonon_percent_of_heat_carrying_phonons_scattering": 17, "tunnelling_percent_of_conductivity": 36}, "ground_state": {"method": "r²SCAN", "program": "dft", "energy_above_hull_meV_per_atom": 0, "magnetic_order": "none"}, "notes_on_the_results": {"notes": ["The conductivity would be 16% higher without four-phonon scattering, and unchanged in the relaxation-time approximation.", "Our own correction for the longest sound waves, which phono3py's mesh samples poorly, gives 11% of the conductivity.", "At 600 K its phonons are strongly damped. Heat then also shifts their frequencies, which is left out, and can change the value by a third or more.", "A separate calculation of its harmonic spectrum, by frozen waves, found no imaginary mode at its own wavevectors."]}, "run_times": {"this_property": ["Drawing of randomly displaced supercells: 1 s on 4 vCPUs (AMD EPYC).", "r²SCAN single point, 68 runs: from 7 s (54 atoms, 12 k-points) to 42 s (90 atoms, 4 k-points) on 16 vCPUs, summing to 20 min.", "r²SCAN single point, 14 runs: from 10 s (54 atoms, 4 k-points) to 32 s (72 atoms, 4 k-points) on 4 vCPUs, summing to 4.4 min.", "r²SCAN DFPT permittivity and Born charges with their ground state (18 atoms, 72 k-points, 288-point k-mesh for the field's response in a reduced basis): 1.8 min on 16 vCPUs (AMD EPYC).", "phono3py and FourPhonon, phonon Boltzmann transport with three-phonon scattering and randomly sampled four-phonon processes, after a fit of force constants to given forces (18 atoms, 378 three-phonon q-points): 5.9 min on 16 vCPUs (Intel Xeon).", "Together these used 7.7 vCPU-hours."]}}